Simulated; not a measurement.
{"material": "AlN with La on 8.33% of the cation sites, with the dopants in quasi-random arrangement 3, stress-free", "wanted": "its permittivity, stiffness and piezoelectric constants", "series": ["AlN with 4 La on cation sites, in a cell of 48 formula units, stress-free: the dopants' arrangement changes", "AlN with 4 X on cation sites, in a cell of 48 formula units, with the dopants in quasi-random arrangement 3, stress-free: the element X changes", "AlN with n La on cation sites, in a cell of 48 formula units, with the dopants in quasi-random arrangement 3, stress-free: the number n changes"], "method": "Plane-wave PAW DFT in our DFT code, at 0 K, in a neutral periodic cell of 48 formula units, Al44La4N48, with a smooth cutoff centred at 570 eV (510 in HSE06). Structures were searched with the learned potential PET-MAD, and relaxed on the forces of r²SCAN+rVV10. The cations are in one fixed quasi-random arrangement. The cell's a and c are relaxed, and it keeps its hexagonal shape. Values in r²SCAN, PBEsol, LDA and HSE06 are each relaxed again in that functional, on its own lattice. Gaps are between the last filled and the first empty level on four k-points that include Γ, after a search for lower electronic states. Optical permittivities and Born charges are by perturbation theory, on k-points that our DFT code refines. The ions' harmonic response, the stiffness and the Berry phases are by finite differences on the k-point (¼, ¼, ¼), and in HSE06 on those four points.", "definitions": "Permittivities are relative and at fixed strain, stiffnesses are at fixed field, and piezoelectric constants are the proper ones. All are those of one domain, with no part from moving walls, hopping defects or a change of phase. Axis 3 is c, from a cation to the anion that it bonds along c, and the tensors are averaged about it. d33f = e33/C33 and e31f = e31 − e33·C13/C33 are a clamped film's, kt² = e33²/(e33² + ε₀·ε33·C33), and the sound speed is the longitudinal one at open circuit. The effective polar frequency is that at which one vibration with all the Born charges' strength would give the ions' part of the permittivity. The shifts are means along axis 3, for a field or a strain along it, and linearity is tested only there. Coordinations are Hoppe's effective ones.", "known_errors": ["Mean errors of r²SCAN+rVV10 against measurements at room temperature, with marks that were set beforehand: undoped wurtzites' stiffness, 5% on 15 values (mark 10%); undoped wurtzites' piezoelectric constants, 17% on 6 values (mark 20%); undoped wurtzites' static permittivity, 8% on 5 values (mark 15%); AlScN's stiffness, 5% on 14 values (mark 10%) and 8% on 6 changes with doping (mark 50%); AlScN's piezoelectric constants e, 10% on 11 values (mark 20%) and 22% on 2 changes with doping (mark 50%); AlScN's piezoelectric constants d, 13% on 7 values (mark 30%); d33 in wurtzite alloys other than AlScN, 57% on 4 values (mark 30%), which misses; their gain in d33, 37% on 6 changes with doping (mark 50%); AlN alloys' coupling, 36% on 7 values (mark 30%) and 65% on 2 changes with doping (mark 50%), which misses; AlN alloys' sound speed, 6% on 5 values (mark 7%) and 20% on 3 changes with doping (mark 50%); AlN alloys' static permittivity, 19% on 8 values (mark 20%); wurtzites' optical permittivity, 12% on 11 values (mark 10%) and 37% on 5 changes with doping (mark 50%), which misses.", "For AlN and its alloys alone, the sizes were off by these amounts: static permittivity −35 to +15% (9 values); constants e −13 to +24% (14 values); constants d −22 to +28% (9 values); coupling −4 to +94% (7 values); stiffness −16 to +14% (19 values); optical permittivity −6 to −3% (3 values).", "Most alloys' measured values are films' or resonators', and laboratories differ by up to about half, so that error may not all be the method's. Strained films, GaN's piezoelectric constants and hosts other than AlN, GaN and ZnO weren't checked against measurements.", "Against denser k-meshes, in three alloys, the semilocal permittivities, stiffnesses and e33 moved by 0.2% at most, and the shears' e by under 2%.", "In 8 polar cells VASP, along our DFT code's patterns of shifts, differed on average by 12.6% in the ions' part of ε33, 1.2% in e33 and 0.3% in C33.", "In 12 nitride alloys, the standard deviation between two or three quasi-random arrangements was 0 to 8% in e33, 1 to 12% in d33f and 0 to 5% in ε33."], "phases": {"wurtzite": {"static_permittivity_33": {"r²SCAN+rVV10": 11.97, "r²SCAN": 11.89, "PBEsol": 12.76, "LDA": 12.64, "HSE06": 11.61}, "static_permittivity_11": {"r²SCAN+rVV10": 9.54, "r²SCAN": 9.55, "PBEsol": 10.17, "LDA": 10.0, "HSE06": 9.37}, "optical_permittivity_33": {"r²SCAN+rVV10": 4.85, "r²SCAN": 4.83, "PBEsol": 5.32, "LDA": 5.22, "HSE06": 4.7}, "optical_permittivity_11": {"r²SCAN+rVV10": 4.69, "r²SCAN": 4.67, "PBEsol": 5.13, "LDA": 5.05, "HSE06": 4.55}, "e33_C_per_m2": {"r²SCAN+rVV10": 1.62, "r²SCAN": 1.56, "PBEsol": 1.71, "LDA": 1.79, "HSE06": 1.6}, "e31_C_per_m2": {"r²SCAN+rVV10": -0.5, "r²SCAN": -0.49, "PBEsol": -0.53, "LDA": -0.53, "HSE06": -0.52}, "e15_C_per_m2": {"r²SCAN+rVV10": -0.49, "r²SCAN": -0.47, "PBEsol": -0.52, "LDA": -0.56, "HSE06": -0.48}, "d33_pm_per_V": {"r²SCAN+rVV10": 6.6, "r²SCAN": 6.3, "PBEsol": 7.7, "LDA": 7.7, "HSE06": 6.6}, "d31_pm_per_V": {"r²SCAN+rVV10": -2.6, "r²SCAN": -2.5, "PBEsol": -3.1, "LDA": -3.1, "HSE06": -2.7}, "d15_pm_per_V": {"r²SCAN+rVV10": -5.1, "r²SCAN": -4.8, "PBEsol": -6.0, "LDA": -6.1, "HSE06": -4.9}, "d33f_pm_per_V": {"r²SCAN+rVV10": 4.9, "r²SCAN": 4.71, "PBEsol": 5.58, "LDA": 5.59, "HSE06": 4.86}, "e31f_C_per_m2": {"r²SCAN+rVV10": -1.02, "r²SCAN": -0.99, "PBEsol": -1.12, "LDA": -1.16, "HSE06": -1.05}, "thickness_coupling_kt2_percent": {"r²SCAN+rVV10": 7.0, "r²SCAN": 6.5, "PBEsol": 7.8, "LDA": 8.2, "HSE06": 7.0}, "C33_GPa": {"r²SCAN+rVV10": 332, "r²SCAN": 331, "PBEsol": 306, "LDA": 320, "HSE06": 330}, "C11_GPa": {"r²SCAN+rVV10": 333, "r²SCAN": 333, "PBEsol": 308, "LDA": 322, "HSE06": 333}, "C12_GPa": {"r²SCAN+rVV10": 135, "r²SCAN": 132, "PBEsol": 129, "LDA": 137, "HSE06": 134}, "C13_GPa": {"r²SCAN+rVV10": 107, "r²SCAN": 105, "PBEsol": 106, "LDA": 112, "HSE06": 109}, "C44_GPa": {"r²SCAN+rVV10": 97, "r²SCAN": 97, "PBEsol": 88, "LDA": 91, "HSE06": 98}, "sound_speed_along_c_km_per_s": {"r²SCAN+rVV10": 9.72, "r²SCAN": 9.71, "PBEsol": 9.41, "LDA": 9.53, "HSE06": 9.7}, "gap_eV": {"r²SCAN+rVV10": 3.34, "r²SCAN": 3.36, "PBEsol": 2.75, "LDA": 2.87, "HSE06": 4.21}, "lattice_constants_A": {"r²SCAN+rVV10": [3.173, 5.083], "r²SCAN": [3.178, 5.091], "PBEsol": [3.18, 5.087], "LDA": [3.155, 5.047], "HSE06": [3.175, 5.077]}, "what_explains_them_in_r²SCAN+rVV10": {"c_over_a": 1.602, "mean_u": 0.3821, "least_and_most_buckling_of_a_column_A": [0.34, 0.71], "volume_per_cation_site_A3": 22.17, "density_g_per_cm3": 3.769, "by_element": {"Al": {"coordination": 4.0, "bond_A": 1.905, "bader_charge_e": 2.49, "born_charge_11_33_e": [2.58, 2.73], "shift_against_N_pm_per_MV_per_cm": 0.3, "shift_against_N_pm_per_percent_of_strain": 0.94}, "La": {"coordination": 4.0, "bond_A": 2.307, "bader_charge_e": 1.79, "born_charge_11_33_e": [3.8, 3.91], "shift_against_N_pm_per_MV_per_cm": 0.22, "shift_against_N_pm_per_percent_of_strain": 1.76}, "N": {"coordination": 3.7, "bond_A": 1.908, "bader_charge_e": -2.43, "born_charge_11_33_e": [-2.68, -2.83]}}, "largest_shear_stress_that_the_held_shape_leaves_GPa": 0.8, "effective_polar_frequency_11_33_per_cm": [586, 511], "ions'_part_of_the_permittivity_33": {"linear": 7.12, "between fields of ±1 MV/cm": 7.11}, "with_the_ions_clamped": {"e33_C_per_m2": -0.53, "C33_GPa": 429}, "ions'_part_of_e33_C_per_m2": {"linear": 2.16, "between strains of ±0.5%": 2.16}}}}, "changes": {"from": "AlN with La on 8.33% of the cation sites, stress-free", "the wurtzite phase's static permittivity along c": {"r²SCAN+rVV10": 0.64, "r²SCAN": 0.54, "PBEsol": 0.65, "LDA": 0.79, "HSE06": 0.43, "methods_agree_on_the_sign": "yes"}, "the wurtzite phase's e33, in C/m²": {"r²SCAN+rVV10": 0.12, "r²SCAN": 0.11, "PBEsol": 0.1, "LDA": 0.11, "HSE06": 0.08, "methods_agree_on_the_sign": "yes"}, "the wurtzite phase's d33 with its plane clamped, in pm/V": {"r²SCAN+rVV10": 0.44, "r²SCAN": 0.4, "PBEsol": 0.39, "LDA": 0.44, "HSE06": 0.33, "methods_agree_on_the_sign": "yes"}, "the wurtzite phase's thickness coupling kt², in %": {"r²SCAN+rVV10": 0.7, "r²SCAN": 0.6, "PBEsol": 0.6, "LDA": 0.6, "HSE06": 0.5, "methods_agree_on_the_sign": "yes"}, "the wurtzite phase's C33, in GPa": {"r²SCAN+rVV10": -5, "r²SCAN": -5, "PBEsol": -4, "LDA": -5, "HSE06": -5, "methods_agree_on_the_sign": "yes"}}, "r²SCAN+rVV10_structure_of_the_wurtzite_phase": {"cell_A": [[9.52, 0.0, 0.0], [0.0, 10.993, 0.0], [0.0, 0.0, 10.167]], "fractional_positions": {"Al": "0.9946 0.0017 0.9888; 0.1616 0.2490 0.9989; 0.9859 0.1700 0.2444; 0.1614 0.4046 0.2468; 0.9937 0.9984 0.5119; 0.1633 0.2590 0.4928; 0.9981 0.1688 0.7474; 0.1623 0.4136 0.7491; 0.0001 0.4968 0.9998; 0.1627 0.7407 0.9887; 0.9947 0.6571 0.2500; 0.9962 0.4989 0.4988; 0.1572 0.7429 0.5217; 0.9952 0.6613 0.7529; 0.1606 0.9158 0.7649; 0.3381 0.0026 0.9862; 0.5041 0.2613 0.9962; 0.3431 0.1801 0.2345; 0.5041 0.4108 0.2465; 0.4980 0.2650 0.4973; 0.3316 0.1740 0.7607; 0.5012 0.4161 0.7497; 0.3300 0.4896 0.9919; 0.5042 0.7458 0.9916; 0.5149 0.9189 0.2574; 0.3297 0.4976 0.5121; 0.5068 0.7423 0.5144; 0.3342 0.6628 0.7506; 0.5008 0.9125 0.7546; 0.8321 0.2597 0.9946; 0.6692 0.1750 0.2644; 0.8287 0.4185 0.2484; 0.6712 0.9984 0.4889; 0.8341 0.2523 0.5007; 0.6653 0.1717 0.7389; 0.8326 0.4166 0.7487; 0.6673 0.5020 0.9974; 0.8413 0.7438 0.9983; 0.6763 0.6716 0.2477; 0.8322 0.9156 0.2648; 0.6683 0.5011 0.4984; 0.8344 0.7457 0.5005; 0.6705 0.6634 0.7513; 0.8340 0.9110 0.7425", "La": "0.1612 0.9232 0.2362; 0.3346 0.0132 0.5086; 0.3462 0.6550 0.2537; 0.6719 0.0044 0.0154", "N": "0.9569 0.0152 0.1707; 0.1573 0.2395 0.1856; 0.9991 0.1639 0.4374; 0.1625 0.4231 0.4376; 0.9989 0.0027 0.6973; 0.1664 0.2481 0.6848; 0.9956 0.1694 0.9350; 0.1609 0.4119 0.9362; 0.9965 0.4924 0.1898; 0.1460 0.7277 0.1696; 0.9983 0.6615 0.4410; 0.1415 0.9001 0.4656; 0.9988 0.4975 0.6875; 0.1622 0.7481 0.7107; 0.9983 0.6567 0.9372; 0.1647 0.9171 0.9563; 0.3739 0.0162 0.1778; 0.5155 0.2519 0.1838; 0.3334 0.2061 0.4176; 0.4995 0.4283 0.4373; 0.3291 0.0030 0.7334; 0.4935 0.2513 0.6849; 0.3350 0.1761 0.9461; 0.5019 0.4224 0.9355; 0.3311 0.4598 0.1751; 0.5348 0.7693 0.1731; 0.3300 0.6664 0.4849; 0.5186 0.8957 0.4402; 0.3310 0.4936 0.6981; 0.5044 0.7465 0.6992; 0.3349 0.6586 0.9450; 0.4832 0.9020 0.9319; 0.6745 0.0090 0.2466; 0.8264 0.2565 0.1875; 0.6629 0.1752 0.4516; 0.8315 0.4159 0.4378; 0.6643 0.0000 0.6900; 0.8357 0.2525 0.6861; 0.6666 0.1965 0.9216; 0.8342 0.4219 0.9379; 0.6637 0.5052 0.1885; 0.8397 0.7524 0.1922; 0.6685 0.6638 0.4384; 0.8381 0.9123 0.4512; 0.6664 0.4983 0.6879; 0.8334 0.7441 0.6864; 0.6727 0.6649 0.9380; 0.8573 0.8978 0.9230"}}, "run_times": ["one phase's search with PET-MAD, and its r²SCAN+rVV10 relaxations in our DFT code, 2 runs (96 atoms): 152 to 194 s each on 8 vCPUs (AMD EPYC, Intel Xeon).", "r²SCAN+rVV10 relaxations and responses to fields and strains, for 1 phase, in our DFT code (96 atoms): 605 s on 16 vCPUs (AMD EPYC).", "the phases relaxed again in r²SCAN, in our DFT code, with steps from PET-MAD (96 atoms): 55 s on 8 vCPUs (Intel Xeon).", "r²SCAN relaxations and responses to fields and strains, for 1 phase, in our DFT code (96 atoms): 985 s on 16 vCPUs (AMD EPYC).", "the phases relaxed again in PBEsol, in our DFT code, with steps from PET-MAD (96 atoms): 23 s on 8 vCPUs (AMD EPYC).", "PBEsol relaxations and responses to fields and strains, for 1 phase, in our DFT code (96 atoms): 786 s on 16 vCPUs (Intel Xeon).", "the phases relaxed again in LDA, in our DFT code, with steps from PET-MAD (96 atoms): 52 s on 8 vCPUs (Intel Xeon).", "LDA relaxations and responses to fields and strains, for 1 phase, in our DFT code (96 atoms): 571 s on 16 vCPUs (Intel Xeon).", "HSE06 relaxations and responses to fields and strains, for 1 phase, in our DFT code (96 atoms): 2,882 s on 16 vCPUs (AMD EPYC)."]}